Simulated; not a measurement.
{"formula": "Cs2YbIBrCl2", "space_group": "I4mm", "property": "effective masses", "method": {"name": "r²SCAN+rVV10 without spin–orbit coupling or phonons, as the bare bands' conductivity masses, averaged over each edge's carriers at 300 K", "program": "The DFT code and BoltzTraP2 26.3.1"}, "notes": ["A carrier's mass is the harmonic mean over directions.", "The distance to the next band is the least at one k-point, among the states within 0.1 eV of the edge.", "A density-of-states mass gives the effective density of states at 300 K, and can lie under the conductivity mass where a band isn't parabolic.", "Spin–orbit coupling on its heavy atoms can change the masses markedly.", "Spin–orbit coupling splits a degenerate valence top, and can make the holes' density-of-states mass lighter.", "Values are capped at 50 mₑ. A heavier mass is only rough, and the interpolation's noise can make it far too light.", "The remaining notes are on the crystal's structure and ground state.", "r²SCAN binds trivalent Yb too weakly, by about 0.6 eV for each Yb atom beyond its usual error, and divalent YbCl₂ by 0.4, in our tests against measurement.", "r²SCAN puts ytterbium's filled 4f states too high, so the real gap may be much wider than r²SCAN's.", "With spin–orbit coupling a gap in r²SCAN+rVV10 is usually too narrow, so it needn't be nearer the real one than the gap without."], "caution": "Some of these results are doubtful; see the notes after them.", "structure": {"cell": {"a": 5.394, "c": 18.359}, "sites": [["Cs", "2a", 0, 0, 0], ["Cs", "2a", 0, 0, 0.2697], ["Yb", "2a", 0, 0, 0.6274], ["I", "2a", 0, 0, 0.7979], ["Br", "2a", 0, 0, 0.4723], ["Cl", "4b", 0, 0.5, 0.1315]], "relaxed_in": "r²SCAN+rVV10", "starting_structure": "a calculated one from the Open Quantum Materials Database"}, "values": {"electron_mass_mₑ": 0.36, "electron_masses_by_direction_mₑ": {"in the ab plane": 0.36, "along c": 0.35}, "electron_density_of_states_mass_mₑ": 0.35, "effective_density_of_conduction_states_at_300_K_per_cm3": 5.2e+18, "conduction_bottom_at": "Γ", "distance_to_the_next_conduction_band_eV": 0.19, "hole_mass_mₑ": 49, "hole_masses_by_direction_mₑ": {"in the ab plane": 33, "along c": "over 50"}, "hole_density_of_states_mass_mₑ": 35, "effective_density_of_valence_states_at_300_K_per_cm3": 5.3e+21, "valence_top_at": "Γ", "distance_to_the_next_valence_band_eV": 0.0}, "ground_state": {"method": "r²SCAN+rVV10", "program": "dft", "energy_above_hull_meV_per_atom": 3, "magnetic_order": "none"}, "notes_on_the_results": {"notes": ["Holes, whose edge lies at Γ: 33.0 mₑ in the ab plane and 3100 along c, with a harmonic mean of 49.3. Their density-of-states mass, with all bands and valleys, is 35.3 mₑ. Two bands meet at the edge, to within 5 meV.", "The gap of these bands, 1.05 eV, is well under HSE06's, 3.15, so their edges may be other states than the real ones, or have other shapes.", "r²SCAN+rVV10 puts ytterbium's filled 4f states too high, so the holes here may be theirs where a real crystal's aren't."], "on_the_method": {"known_error": "We have no test on bands as narrow as its holes', whose masses depend strongly on the functional, and whose real carriers often hop as small polarons."}}, "run_times": {"this_property": ["r²SCAN+rVV10 single point with band energies, 5 runs (7 atoms, 36 k-points): from 14 s (bands at 1 k-point) to 28 s (bands at 48 k-points) on 4 vCPUs (Intel Xeon), summing to 98 s.", "r²SCAN+rVV10 single point with band energies, 2 runs (7 atoms, 36 k-points, bands at 320 k-points): 24 to 29 s each on 16 vCPUs (Intel Xeon).", "BoltzTraP2, band interpolation and Boltzmann transport (7 atoms, 10 bands, 132 irreducible k-points): 11 s on 4 vCPUs (AMD EPYC).", "Together these used 21 vCPU-minutes."]}}